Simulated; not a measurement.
{"formula": "Sr2CaPd2Pt7", "space_group": "R-3m", "property": "optical response and colour of a metal", "method": {"name": "r²SCAN", "program": "dft", "known_error": "In our tests on 21 metals, its reflectance near 633 nm missed the measured one by 4 percentage points in the median, but by 19 to 28 in copper, TiN and AuAl₂, and in an earlier test by 38 in VN."}, "notes": ["The spectrum is that of independent particles, without local fields or spin–orbit coupling. The free electrons' damping isn't calculated, but taken as 0.1 eV. The transitions between bands are smeared by 0.1 eV, and their lifetimes, which would smooth peaks and dips, are left out.", "A reflectance is a flat surface's at normal incidence, and the colour is that of its mirror reflection in daylight. They and ε are means over polarisations. The film is free-standing and has that mean ε, and the sunlight is AM1.5G. The sphere is far smaller than the wavelength, and a value for a range is a mean over photon energy.", "The lowest plasmon is taken as the first energy at which ε₁ rises through zero with an ε₂ under 2, or under 5 if that zero is sharp."], "values": {"unscreened_plasma_energy_of_free_electrons_eV": 3.49, "least_unscreened_plasma_energy_over_polarisations_eV": 1.81, "polarisation_of_plasmon_and_onset": "across c", "lowest_plasmon_eV": null, "interband_onset_eV": null, "reflectance_percent": {"450 nm": 55, "550 nm": 63, "633 nm": 65, "650 nm": 66}, "permittivity_at_633_nm": {"ε1": -10, "ε2": 22}, "interband_ε2": {"0.5 eV": 67, "0.75 eV": 51, "1 eV": 47, "1.25 eV": 30, "1.5 eV": 36, "2 eV": 21, "3 eV": 9.1, "5 eV": 4.7}, "plasmonic_quality_−ε1/ε2_at_633_nm": 0.48, "colour_CIELAB": {"L*": 83, "a*": -2, "b*": 6, "C*": 7}, "sunlight_absorbed_by_an_opaque_piece_percent": 36, "daylight_through_a_10_nm_film_percent": 23, "width_of_hyperbolic_range_eV": 0.0, "absorption_of_a_small_sphere_in_water_um2_per_um3": {"400 to 700 nm": 19, "700 to 1350 nm": 4.2}, "mean_interband_ε2_from_800_to_2500_nm": 44}, "structure": {"cell": {"a": 5.424, "c": 26.785}, "sites": [["Sr", "6c", 0, 0, 0.1407], ["Ca", "3a", 0, 0, 0], ["Pd", "6c", 0, 0, 0.332], ["Pt", "3b", 0, 0, 0.5], ["Pt", "18h", 0.1658, 0.8342, 0.2502]], "relaxed_in": "r²SCAN", "starting_structure": "a calculated one from the Open Quantum Materials Database"}, "ground_state": {"method": "r²SCAN", "program": "dft", "energy_above_hull_meV_per_atom": 40, "magnetic_order": "none"}, "notes_on_the_results": {"notes": ["The free electrons' plasma energy is 3.49 eV (4.1 across c and 1.8 along c). The plasmon is given for light polarised across c, where the crystal conducts best. That polarisation's ε₁ first rises through zero at 6.37 eV, but with an ε₂ of 3.9 that is too damped to count as a plasmon. With such a loss a zero counts only if its width is under a fifth of its energy, and this one's width is more than that energy. That polarisation has no plasmon up to 24 eV.", "For light polarised across c, the ε₂ of the transitions between bands is already over 1 at 0.3 eV, the lowest energy that is looked at, so no onset is given.", "At 633 nm, depending on the polarisation, it reflects 62% across c and 70% along c, a contrast of 8 points.", "The absorption of a small sphere of it in water has no strong, clear peak between 0.5 and 5 eV, but rises to 87 μm² per μm³ by 5 eV. The sphere's plasmon needs ε₁ near −3.5 and a small ε₂.", "From 1.00 eV to 1.54 eV, ε₁ is negative for one polarisation and positive for another, and that is the widest of several such stretches. But to count as hyperbolic it has to be larger in size than ε₂ in both, and no such range is 0.05 eV wide. Within that stretch it comes nearest at 1.25 eV, where ε is −17 + 29i across c and 19 + 34i along c."]}, "run_times": {"this_property": ["r²SCAN single point with independent-particle optics (12 atoms, 256 k-points, 225 bands, k·p interpolation between the k-points): 3.5 min on 4 vCPUs (Intel Xeon)."]}}